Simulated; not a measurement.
{"formula": "Sr3GeS4", "space_group": "Pmmm", "property": "effective masses", "method": {"name": "r²SCAN+rVV10 without spin–orbit coupling or phonons, as the bare bands' conductivity masses, averaged over each edge's carriers at 300 K", "program": "The DFT code and BoltzTraP2 26.3.1", "known_error": "In our tests against HSE06 with spin–orbit coupling, r²SCAN's mean masses were 8% off for the electrons of 12 semiconductors and 13% off for the holes of nine, which were mostly too light."}, "notes": ["A carrier's mass is the harmonic mean over directions.", "The distance to the next band is the least at one k-point, among the states within 0.1 eV of the edge.", "Values are capped at 50 mₑ. A heavier mass is only rough, and the interpolation's noise can make it far too light.", "Coordinates of k are in the reciprocal axes of the conventional cell.", "The remaining notes are on the crystal's structure and ground state.", "The gap in r²SCAN+rVV10 is typically 20 to 30% too narrow, by our tests."], "caution": "Some of these results are doubtful; see the notes after them.", "values": {"electron_mass_mₑ": 0.24, "electron_masses_by_direction_mₑ": {"along b": 0.083, "along a": 1.8, "along c": "over 50"}, "electron_density_of_states_mass_mₑ": 1.2, "effective_density_of_conduction_states_at_300_K_per_cm3": 3.4e+19, "conduction_bottom_at": "zone-boundary point k = (0.5, 0.5, 0)", "distance_to_the_next_conduction_band_eV": 1.51, "hole_mass_mₑ": 0.57, "hole_masses_by_direction_mₑ": {"along b": 0.22, "along a": 2.5, "along c": 3.9}, "hole_density_of_states_mass_mₑ": 2.3, "effective_density_of_valence_states_at_300_K_per_cm3": 8.9e+19, "valence_top_at": "zone-boundary point k = (0, 0.5, 0.5)", "distance_to_the_next_valence_band_eV": 0.84}, "structure": {"cell": {"a": 4.161, "b": 5.894, "c": 8.33}, "sites": [["Sr", "1a", 0, 0, 0], ["Sr", "2t", 0.5, 0.5, 0.2558], ["Ge", "1c", 0, 0, 0.5], ["S", "1e", 0, 0.5, 0], ["S", "1g", 0, 0.5, 0.5], ["S", "2s", 0.5, 0, 0.2657]], "relaxed_in": "r²SCAN+rVV10", "starting_structure": "a guess, made by putting other elements into another crystal's structure, and relaxing or resizing it with learned potentials"}, "ground_state": {"method": "r²SCAN+rVV10", "program": "dft", "energy_above_hull_meV_per_atom": 120, "magnetic_order": "none"}, "notes_on_the_results": {"notes": ["Electrons, whose edge lies at the zone-boundary point k = (0.5, 0.5, 0): 0.083 mₑ along b, 1.79 along a and 51 along c, with a harmonic mean of 0.24. Their density-of-states mass, with all bands and valleys, is 1.21 mₑ. At the edge's own wavevector, the next band lies 1.73 eV higher. Among the states within 0.1 eV of the edge, that vertical distance falls to about 1.51 eV.", "HSE06 puts the valence top near k = (0.22, 0.5, 0), so the holes' masses may differ from these.", "The remaining notes are on the crystal's structure and ground state.", "Another structure of this formula, one from Alexandria in space group Pmn2_1, lies 63 meV per atom below the crystal."]}, "run_times": {"this_property": ["r²SCAN+rVV10 single point with band energies (8 atoms, 48 k-points, bands at 60 k-points): 12 s on 4 vCPUs (AMD EPYC).", "r²SCAN+rVV10 single point with band energies, 5 runs (8 atoms, 48 k-points): from 7 s (bands at 224 k-points) to 10 s (bands at 320 k-points) on 16 vCPUs (AMD EPYC), summing to 40 s.", "BoltzTraP2, band interpolation and Boltzmann transport (8 atoms, 2 bands, 746 irreducible k-points): 21 s on 4 vCPUs (AMD EPYC).", "Together these used 13 vCPU-minutes."]}}